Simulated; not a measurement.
{"formula": "Sr3Ce3NpN8", "space_group": "R-3m", "property": "effective masses", "method": {"name": "r²SCAN without spin–orbit coupling or phonons, as the bare bands' conductivity masses, averaged over each edge's carriers at 300 K", "program": "The DFT code and BoltzTraP2 26.3.1"}, "notes": ["A carrier's mass is the harmonic mean over directions.", "The distance to the next band is the least at one k-point, among the states within 0.1 eV of the edge.", "The masses are averaged over magnetic domains.", "The moments are held in their order, which a real crystal may have lost at 300 K. Another order, even of nearly the same energy, can halve or double a heavy mass.", "Values are capped at 50 mₑ. A heavier mass is only rough, and the interpolation's noise can make it far too light.", "In reality an actinide's 5f bands are much changed by spin–orbit coupling and by correlation, which are left out, so the figures for any edge that is made of them are only a rough guide.", "The remaining notes are on the crystal's structure and ground state.", "A partly filled 5f shell has several states in r²SCAN, and a calculation can end in one that is up to 0.1 eV per atom above the lowest, with another gap and another ranking of the magnetic orders.", "The ground state's moments on neptunium are the spins alone, without the orbital moments that spin–orbit coupling brings. The real moments on neptunium, and their order, may be quite different, or they may vanish.", "r²SCAN puts the filled 5f levels of neptunium too high and the empty ones too low, so the real gap may be much wider than r²SCAN's.", "With spin–orbit coupling a gap in r²SCAN is usually too narrow, so it needn't be nearer the real one than the gap without.", "r²SCAN can choose the wrong magnetic order, or give one to a crystal that really has none."], "caution": "Some of these results are doubtful; see the notes after them.", "values": {"electron_mass_mₑ": 24, "electron_masses_by_direction_mₑ": {"in the ab plane": 26, "along c": 22}, "electron_density_of_states_mass_mₑ": 11, "effective_density_of_conduction_states_at_300_K_per_cm3": 9.6e+20, "distance_to_the_next_conduction_band_of_its_spin_eV": 0.0, "hole_mass_mₑ": "over 50", "hole_masses_by_direction_mₑ": {"in the ab plane": "over 50", "along c": 32}, "hole_density_of_states_mass_mₑ": 16, "effective_density_of_valence_states_at_300_K_per_cm3": 1.5e+21, "distance_to_the_next_valence_band_of_its_spin_eV": 0.29}, "structure": {"cell": {"a": 7.157, "c": 17.935}, "sites": [["Sr", "9d", 0.5, 0, 0.5], ["Ce", "9e", 0.5, 0, 0], ["Np", "3a", 0, 0, 0], ["N", "6c", 0, 0, 0.2642], ["N", "18h", 0.151, 0.849, 0.0615]], "relaxed_in": "r²SCAN", "starting_structure": "a calculated one from the Alexandria database"}, "ground_state": {"method": "r²SCAN", "program": "dft", "energy_above_hull_meV_per_atom": 7, "magnetic_order": "antiferromagnetic"}, "notes_on_the_results": {"notes": ["Holes: 110 mₑ in the ab plane and 31.5 along c, with a harmonic mean of 59. Their density-of-states mass, with all bands and valleys, is 15.6 mₑ. At the edge's own wavevector, the next band of its spin lies 0.29 eV lower. Among the states within 0.1 eV of the edge, that vertical distance is no smaller.", "The gap of these bands, 0.95 eV, is well under HSE06's, 2.36, so their edges may be other states than the real ones, or have other shapes.", "The conduction band may be cerium's 4f, which r²SCAN misplaces.", "The magnetic cell is twice as large as the crystal's primitive cell. That folds the bands, so the next band can be the same one, brought from another wavevector.", "The remaining notes are on the crystal's structure and ground state.", "The spins lie 7.2 Å or more apart and hardly couple, so they would be paramagnetic at all but the lowest temperatures."], "on_the_method": {"known_error": "We have no test on magnets or on bands as narrow as its electrons' and holes', whose masses depend strongly on the functional, and whose real carriers often hop as small polarons."}}, "run_times": {"this_property": ["r²SCAN single point with band energies, 6 runs (30 atoms, 108 k-points, spin-polarised): from 3.4 min (bands at 156 k-points) to 9.0 min (bands at 160 k-points) on 16 vCPUs, summing to 34 min.", "BoltzTraP2, band interpolation and Boltzmann transport (30 atoms, 64 bands, 149 irreducible k-points): 8 s on 4 vCPUs (AMD EPYC).", "Together these used 9.0 vCPU-hours."]}}